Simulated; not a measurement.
{"material": "amorphous SiO₂/largely crystalline HfO₂ with an oxide layer of 75% La and 25% Li", "family": "dipole layers between amorphous silica and largely crystalline hafnia", "design": {"dopant": "La", "codopant": "Li", "share": 25}, "added_cations_1e14_per_cm2": {"La": 5.44, "Li": 1.81}, "method": "Learned potentials made this structure. NEP89 quenched the two films, and PET-MAD relaxed them, and then, with every mass set to 25 u, melted the middle of the stack at 5000 K, held it at 3200 K for 4.5 ps, cooled it to 1400 K in 9 ps and then to 100 K, and relaxed it. r²SCAN at 500 eV (PAW, Γ point, dipole correction) then relaxed it for up to 12 steps, towards 0.12 eV/Å. Atoms tagged 0 stayed where the potentials put them, and those tagged 2 moved as one body. The undoped stacks' and crystalline oxides' values were calculated beforehand in the DFT code, with the same PAW files. A threshold shift is the vacuum step of a blank, which is the same stack with a layer of HfO₂, less this stack's.", "check_against_measurements": "This method missed its check: for six elements, differences between mean shifts were 0.32 V off, where 0.25 was allowed and predicting no change gives 0.44. That supports a large change's direction, and not its size. The other quantities are unchecked. No measured shift was compared for Li.", "limits": "There is no silicon channel, gate metal or fixed charge, and the layer was put at the interface by hand. The potentials have no explicit long-range electrostatics. PET-MAD's energies favour large dipoles more than r²SCAN's do, so it probably exaggerates differences between layers. The slab's free faces can set its gap. The melt's height is fixed by an assumed volume for each oxide, which the added thickness mostly repeats.", "note": "This is one small glass. Its step scatters from glass to glass by 0.6 to 1.2 V, depending on the layer, so only the mean of many is a prediction. A state's shares are as the DFT code divides it among the atoms, and another division would give other shares.", "zero_of_the_shifts": "The blank only adds HfO₂ to HfO₂, which should shift nothing, yet its vacuum step lies 0.26 ± 0.05 V from that of the stack with no layer, for an unknown cause. So the zero of these shifts is unsure by about that much, and those from the blank were mostly more negative than the measured ones.", "threshold_shift_of_all_cells_V": {"mean": -0.738, "standard_error": 0.068, "cells": 127, "mean_from_the_stack_with_no_layer": -0.471}, "r2SCAN": {"vacuum_step_hafnia_less_silica_eV": -2.199, "slab_gap_eV": 3.617, "highest_filled_state_shares": {"O": 0.92, "Si": 0.04, "Hf": 0.0, "La": 0.04, "Li": 0.0}, "lowest_empty_state_shares": {"O": 0.39, "Si": 0.0, "Hf": 0.61, "La": 0.0, "Li": 0.0}, "threshold_shift_V": 1.451, "largest_force_left_eV_per_angstrom": 0.104, "dopants": {"La": {"effective_coordination_number": 4.93, "oxygen_bond_angstrom": 2.407, "share_of_its_oxygens_on_Si": 0.5, "share_of_its_oxygens_on_Hf": 0.45}, "Li": {"effective_coordination_number": 3.85, "oxygen_bond_angstrom": 2.02, "share_of_its_oxygens_on_Si": 0.56, "share_of_its_oxygens_on_Hf": 0.44}}, "Si_O_Si_bridges": 43, "oxygens_on_one_Si": 10, "O_O_bonds": 0}, "structure_from_the_learned_potentials": {"cell_angstrom": [10.5, 10.5, 29.0], "elements": "O Si Si O Si Si O O O O O O O O Si Si O Si O O Si O Si O O O O O O O O O Si Si Si Si O Si O O O O O O O O O Si Si Si O O Si O Si Si Si O O Si O Si O O O O O O O O Si O O O O Hf O Hf Hf O O Hf O O Hf O O O O O O O O O Hf O O O O Hf Hf O Hf Hf Hf O O Hf O Hf O O Hf Hf Hf O Hf O Hf Hf O Hf O O O O O O O O O O O O Hf O O Hf O O Hf Hf O O La La O O O O O O La La La O La O O Li Li O", "tags": "001111010100100111101010100001111000001110011111100001000101111000001001212112212111211222221112121212211222212222211212111111122121111222211212111111111111111111", "positions_angstrom": [[3.792, 8.636, 7.734], [7.759, 6.128, 6.001], [9.939, 1.032, 9.478], [4.958, 9.912, 12.11], [10.449, 8.716, 8.952], [1.683, 9.92, 10.835], [2.529, 9.743, 5.805], [3.913, 5.172, 9.869], [0.84, 8.974, 7.608], [9.657, 7.332, 9.063], [9.82, 1.981, 8.136], [0.315, 0.647, 6.116], [0.981, 8.592, 10.216], [5.934, 2.507, 5.71], [5.158, 8.145, 8.475], [5.934, 0.706, 11.946], [7.943, 3.513, 11.954], [3.203, 1.08, 9.192], [5.101, 2.114, 12.037], [5.305, 6.587, 8.093], [2.46, 0.02, 13.639], [7.894, 6.068, 7.612], [6.477, 6.177, 12.812], [7.062, 10.428, 5.665], [6.513, 3.202, 9.697], [6.581, 5.103, 5.553], [7.075, 1.338, 7.863], [5.059, 8.904, 5.427], [7.426, 7.683, 5.592], [5.172, 8.336, 10.045], [3.594, 7.54, 12.093], [6.447, 0.706, 10.382], [7.305, 4.266, 10.637], [0.003, 4.905, 6.14], [1.467, 10.311, 6.89], [2.9, 5.617, 5.934], [6.392, 8.9, 7.733], [5.436, 4.038, 6.018], [3.141, 3.933, 12.382], [6.249, 7.744, 12.398], [9.175, 1.832, 10.638], [0.161, 3.307, 5.986], [8.515, 2.015, 5.814], [6.402, 5.382, 11.374], [1.684, 9.681, 12.436], [0.816, 0.708, 10.316], [3.05, 2.27, 10.307], [9.447, 2.814, 11.908], [6.128, 1.701, 9.124], [7.073, 1.446, 6.244], [10.377, 5.223, 7.739], [4.625, 1.343, 8.442], [3.629, 8.592, 6.098], [8.559, 4.978, 9.817], [6.535, 8.962, 6.094], [9.963, 1.967, 6.516], [4.356, 5.309, 8.358], [2.833, 1.388, 12.885], [9.2, 5.596, 5.419], [3.518, 2.483, 11.896], [3.106, 10.215, 10.11], [4.92, 8.341, 11.644], [9.457, 10.01, 9.105], [1.372, 5.433, 5.466], [4.016, 4.548, 5.347], [2.956, 5.472, 7.559], [5.168, 4.098, 7.633], [2.117, 0.875, 7.963], [9.509, 2.2, 13.415], [3.246, 7.139, 5.526], [9.157, 5.873, 8.592], [6.911, 0.683, 13.235], [4.324, 7.493, 23.653], [10.182, 1.923, 16.516], [0.827, 10.307, 23.608], [5.98, 0.166, 19.533], [2.337, 1.151, 17.795], [0.826, 3.687, 22.118], [4.327, 8.939, 22.131], [9.788, 4.03, 17.854], [6.078, 5.102, 21.637], [2.584, 4.944, 19.513], [5.965, 9.444, 17.899], [4.211, 1.164, 19.527], [4.326, 3.686, 22.12], [6.453, 1.776, 18.436], [2.627, 8.847, 18.055], [6.078, 10.352, 21.647], [0.825, 5.053, 23.593], [7.824, 10.307, 23.608], [7.828, 5.054, 23.593], [2.576, 5.101, 21.637], [4.355, 3.844, 20.009], [7.929, 3.888, 15.741], [2.547, 10.416, 19.451], [7.824, 2.249, 23.649], [7.514, 8.165, 16.029], [7.824, 7.494, 23.652], [2.541, 3.67, 17.968], [6.075, 6.349, 23.223], [7.857, 8.317, 17.919], [4.324, 2.247, 23.651], [0.826, 8.941, 22.134], [0.738, 2.454, 18.216], [8.175, 2.503, 17.189], [2.577, 2.572, 21.836], [9.576, 7.826, 21.842], [7.826, 8.94, 22.132], [9.575, 10.353, 21.652], [5.92, 5.081, 19.404], [6.075, 7.826, 21.84], [2.575, 10.353, 21.649], [9.575, 6.348, 23.223], [9.574, 1.106, 23.232], [2.576, 6.349, 23.223], [0.824, 9.097, 19.956], [9.685, 5.175, 19.406], [0.826, 2.249, 23.648], [9.733, 10.462, 19.587], [6.075, 1.102, 23.23], [9.244, 6.903, 18.422], [0.722, 7.881, 17.942], [4.539, 7.357, 16.334], [4.392, 9.186, 19.993], [7.801, 4.401, 19.846], [5.569, 4.184, 17.645], [7.826, 9.496, 19.852], [9.575, 2.574, 21.838], [4.33, 10.305, 23.605], [7.892, 5.962, 13.62], [4.327, 5.053, 23.594], [4.083, 6.302, 19.279], [0.792, 3.857, 19.993], [0.918, 1.133, 19.801], [4.495, 7.937, 18.205], [9.577, 5.101, 21.636], [6.074, 2.574, 21.837], [7.824, 3.688, 22.119], [2.576, 7.827, 21.841], [4.585, 1.322, 16.311], [4.365, 2.427, 17.9], [2.576, 1.104, 23.231], [5.317, 5.841, 13.92], [0.826, 7.493, 23.652], [6.54, 5.805, 15.862], [2.171, 5.549, 11.275], [9.711, 9.398, 17.794], [6.467, 6.842, 18.452], [1.118, 6.266, 19.101], [1.422, 0.316, 14.827], [7.71, 0.97, 16.01], [9.168, 1.676, 18.852], [5.859, 10.153, 15.307], [9.695, 0.411, 14.917], [2.946, 7.209, 14.511], [0.036, 3.996, 11.867], [9.944, 4.89, 14.064], [3.584, 9.631, 14.421], [1.242, 6.02, 13.485], [7.449, 2.495, 13.741], [2.789, 0.451, 16.164], [1.114, 7.336, 16.168]]}, "structure_after_r2SCAN": {"cell_angstrom": [10.5, 10.5, 29.0], "elements": "O Si Si O Si Si O O O O O O O O Si Si O Si O O Si O Si O O O O O O O O O Si Si Si Si O Si O O O O O O O O O Si Si Si O O Si O Si Si Si O O Si O Si O O O O O O O O Si O O O O Hf O Hf Hf O O Hf O O Hf O O O O O O O O O Hf O O O O Hf Hf O Hf Hf Hf O O Hf O Hf O O Hf Hf Hf O Hf O Hf Hf O Hf O O O O O O O O O O O O Hf O O Hf O O Hf Hf O O La La O O O O O O La La La O La O O Li Li O", "tags": "001111010100100111101010100001111000001110011111100001000101111000001001212112212111211222221112121212211222212222211212111111122121111222211212111111111111111111", "positions_angstrom": [[3.792, 8.636, 7.734], [7.759, 6.128, 6.001], [9.882, 1.025, 9.462], [4.962, 10.021, 12.13], [10.437, 8.722, 8.942], [1.642, 9.968, 10.822], [2.529, 9.743, 5.805], [3.933, 5.179, 9.869], [0.84, 8.974, 7.608], [9.666, 7.325, 9.073], [9.82, 1.981, 8.136], [0.315, 0.647, 6.116], [0.974, 8.624, 10.204], [5.934, 2.507, 5.71], [5.158, 8.145, 8.475], [5.921, 0.818, 11.858], [7.929, 3.575, 11.921], [3.19, 1.117, 9.174], [5.045, 2.19, 11.923], [5.305, 6.587, 8.093], [2.346, 0.178, 13.557], [7.894, 6.068, 7.612], [6.499, 6.287, 12.617], [7.062, 10.428, 5.665], [6.506, 3.222, 9.664], [6.581, 5.103, 5.553], [7.075, 1.338, 7.863], [5.059, 8.904, 5.427], [7.426, 7.683, 5.592], [5.174, 8.452, 10.015], [3.557, 7.687, 11.996], [6.442, 0.72, 10.326], [7.308, 4.291, 10.577], [0.003, 4.905, 6.14], [1.467, 10.311, 6.89], [2.9, 5.617, 5.934], [6.392, 8.9, 7.733], [5.436, 4.038, 6.018], [3.112, 4.022, 12.312], [6.238, 7.866, 12.301], [9.071, 1.812, 10.598], [0.161, 3.307, 5.986], [8.515, 2.015, 5.814], [6.433, 5.491, 11.197], [1.575, 9.747, 12.43], [0.758, 0.738, 10.307], [2.989, 2.365, 10.208], [9.41, 2.813, 11.83], [6.118, 1.728, 9.091], [7.073, 1.446, 6.244], [10.377, 5.223, 7.739], [4.625, 1.343, 8.442], [3.629, 8.592, 6.098], [8.599, 4.939, 9.783], [6.535, 8.962, 6.094], [9.963, 1.967, 6.516], [4.356, 5.309, 8.358], [2.738, 1.482, 12.726], [9.2, 5.596, 5.419], [3.468, 2.582, 11.789], [3.083, 10.286, 10.146], [4.898, 8.473, 11.592], [9.424, 9.998, 9.081], [1.372, 5.433, 5.466], [4.016, 4.548, 5.347], [2.956, 5.472, 7.559], [5.168, 4.098, 7.633], [2.117, 0.875, 7.963], [9.508, 2.222, 13.328], [3.246, 7.139, 5.526], [9.157, 5.873, 8.592], [6.942, 0.834, 13.1], [4.371, 7.892, 23.246], [10.167, 2.164, 16.27], [0.873, 10.706, 23.201], [6.014, 0.54, 19.142], [2.416, 1.566, 17.437], [0.873, 4.086, 21.711], [4.373, 9.338, 21.724], [9.882, 4.441, 17.411], [6.125, 5.501, 21.229], [2.627, 5.313, 19.102], [6.004, 9.795, 17.532], [4.256, 1.538, 19.15], [4.372, 4.086, 21.713], [6.475, 2.164, 18.09], [2.678, 9.244, 17.662], [6.125, 10.751, 21.239], [0.872, 5.452, 23.186], [7.87, 10.706, 23.2], [7.875, 5.453, 23.186], [2.623, 5.5, 21.23], [4.386, 4.217, 19.615], [7.95, 4.109, 15.401], [2.596, 10.807, 19.057], [7.87, 2.648, 23.242], [7.64, 8.579, 15.671], [7.87, 7.893, 23.244], [2.581, 4.084, 17.529], [6.122, 6.748, 22.816], [7.891, 8.693, 17.57], [4.371, 2.646, 23.244], [0.873, 9.34, 21.726], [0.784, 2.839, 17.816], [8.202, 2.77, 16.862], [2.623, 2.972, 21.428], [9.623, 8.225, 21.434], [7.872, 9.339, 21.725], [9.621, 10.752, 21.244], [5.957, 5.442, 19.007], [6.122, 8.225, 21.433], [2.622, 10.752, 21.241], [9.622, 6.747, 22.816], [9.621, 1.505, 22.825], [2.622, 6.748, 22.816], [0.86, 9.487, 19.565], [9.74, 5.543, 18.984], [0.872, 2.648, 23.24], [9.764, 10.876, 19.195], [6.122, 1.501, 22.823], [9.292, 7.296, 18.062], [0.745, 8.274, 17.611], [4.65, 7.733, 15.973], [4.433, 9.564, 19.606], [7.852, 4.783, 19.435], [5.593, 4.557, 17.26], [7.87, 9.881, 19.465], [9.622, 2.973, 21.43], [4.376, 10.704, 23.198], [7.925, 6.156, 13.405], [4.374, 5.452, 23.186], [4.123, 6.665, 18.88], [0.843, 4.232, 19.592], [0.959, 1.508, 19.392], [4.535, 8.303, 17.832], [9.623, 5.5, 21.228], [6.121, 2.973, 21.43], [7.871, 4.087, 21.711], [2.623, 8.226, 21.434], [4.636, 1.615, 15.974], [4.38, 2.772, 17.493], [2.622, 1.503, 22.824], [5.351, 5.893, 13.71], [0.872, 7.892, 23.245], [6.61, 6.083, 15.569], [2.082, 5.541, 11.118], [9.74, 9.802, 17.4], [6.519, 7.203, 18.083], [1.164, 6.642, 18.719], [1.349, 0.554, 14.748], [7.697, 1.222, 15.756], [9.168, 2.122, 18.607], [5.812, 10.312, 14.973], [9.623, 0.364, 14.808], [2.905, 7.366, 14.286], [0.021, 3.976, 11.71], [9.92, 4.935, 13.888], [3.484, 9.822, 14.338], [1.221, 6.102, 13.293], [7.512, 2.598, 13.771], [2.851, 0.614, 15.94], [1.092, 7.743, 15.836]]}, "run_times": ["melt and quench of 2 cells with the learned potential PET-MAD, 64 runs (162 atoms): 2,010 to 5,324 s each on 4 vCPUs (AMD EPYC, Intel Xeon).", "r²SCAN relaxation, 127 runs (162 atoms): 122 to 1,111 s each on 16 vCPUs (AMD EPYC, Intel Xeon).", "HSE06 single point, 4 runs (162 atoms): 418 to 564 s each on 16 vCPUs (AMD EPYC)."]}